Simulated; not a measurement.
{"formula": "PrSi2P6", "space_group": "Cmc2_1", "property": "band gap", "method": {"name": "HSE06, without phonons or spin–orbit coupling", "program": "our DFT code", "known_error": "In our tests on six semiconductors with 4f electrons in the core, HSE06's gap was narrower than the measured one, mostly an edge of absorption, by 0.35 eV on average and by up to 0.6."}, "notes": ["Real 4f levels can lie within the gap, and absorb light below it.", "Coordinates of k are in the reciprocal axes of the conventional cell.", "The remaining notes are on the crystal's structure and ground state.", "Pr is calculated as trivalent, with its 4f electrons held in the core, so their moment and levels are left out. Its PAW file is pslibrary's, regenerated with an added f projector that was set by agreement with VASP."], "structure": {"cell": {"a": 10.157, "b": 28.215, "c": 10.416}, "sites": [["Pr", "4a", 0, 0.0405, 0], ["Pr", "4a", 0, 0.2334, 0.4614], ["Pr", "4a", 0, 0.3111, 0.9858], ["Pr", "4a", 0, 0.4196, 0.5759], ["Si", "8b", 0.1602, 0.0806, 0.3999], ["Si", "8b", 0.1706, 0.4335, 0.2188], ["Si", "8b", 0.1708, 0.1781, 0.191], ["Si", "8b", 0.1765, 0.1656, 0.8582], ["P", "4a", 0, 0.0425, 0.2986], ["P", "4a", 0, 0.0779, 0.7214], ["P", "4a", 0, 0.1562, 0.7235], ["P", "4a", 0, 0.227, 0.176], ["P", "4a", 0, 0.3202, 0.7065], ["P", "4a", 0, 0.3452, 0.372], ["P", "4a", 0, 0.425, 0.9393], ["P", "4a", 0, 0.4685, 0.1153], ["P", "8b", 0.1533, 0.0475, 0.599], ["P", "8b", 0.1542, 0.3541, 0.2255], ["P", "8b", 0.1597, 0.4574, 0.8248], ["P", "8b", 0.1629, 0.2685, 0.689], ["P", "8b", 0.1996, 0.4708, 0.4045], ["P", "8b", 0.2027, 0.1564, 0.3987], ["P", "8b", 0.2035, 0.1224, 0.039], ["P", "8b", 0.2056, 0.2427, 0.8856]], "relaxed_in": "r²SCAN", "starting_structure": "a calculated one from the Materials Project"}, "values": {"band_gap_eV": 1.42, "gap_type": "indirect", "valence_top_at": "Γ", "conduction_bottom_at": "zone-boundary point k = (0, 1, 0)", "least_direct_gap_eV": 1.46, "least_direct_gap_at": "zone-boundary point k = (0, 1, 0)"}, "ground_state": {"method": "r²SCAN", "program": "our DFT code", "energy_above_hull_meV_per_atom": 0, "band_gap_eV": 1.06, "magnetic_order_without_4f_moments": "none"}, "notes_on_the_results": {"notes": ["At their nearest, the two edges' k-points lie 0.22 Å⁻¹ apart."]}, "run_times": {"this_property": ["Our DFT code, HSE06 single point with band energies (72 atoms, 6 k-points, bands at 5 k-points): 56 min on 32 vCPUs (AMD EPYC)."]}}